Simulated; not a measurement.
{"formula": "LaAu4Sn12", "space_group": "Im-3", "property": "electric field gradients and quadrupole couplings", "method": {"name": "r²SCAN", "program": "dft", "known_error": "These runs use's own PAW data, which differ from the ground state's."}, "notes": ["The gradients are for atoms at rest. Vzz is the tensor's principal value of largest size. A coupling is the size of eQVzz/h, for the isotope's tabulated quadrupole moment Q (Stone, IAEA, INDC(NDS)-0833, 2021).", "Spin–orbit coupling is left out, which can move the gradients at and beside Au and Sn. In our tests it moved some heavy elements' by next to nothing, and Bi's in Bi₂Se₃ by over half.", "The remaining notes are on the crystal's structure and ground state.", "r²SCAN puts grey tin, the reference for Sn, about 0.1 eV per atom too far below white tin, the metal (against the real difference in Mehl et al., arXiv:2010.07168). So a metal's formation energy can be about 0.1 eV too high for each Sn atom, as our fit to measured intermetallics also finds, with a wide scatter. That changes its energy above the hull only where elemental Sn is a competing phase."], "caution": "Some of these results are doubtful; see the notes after them.", "structure": {"cell": {"a": 9.604}, "sites": [["La", "2a", 0, 0, 0], ["Au", "8c", 0.25, 0.25, 0.25], ["Sn", "24g", 0, 0.1543, 0.3488]], "relaxed_in": "r²SCAN", "starting_structure": "a calculated one from the Alexandria database"}, "values": {"sites": {"La": {"Vzz_1e21_V_per_m2": 0.0}, "Au": {"Vzz_1e21_V_per_m2": 8.48, "asymmetry": 0.0, "Vzz_axis": "along ⟨111⟩", "isotope": "197Au", "quadrupole_coupling_size_MHz": 112, "highest_NQR_line_MHz": 56.1}, "Sn": {"Vzz_1e21_V_per_m2": -6.09, "asymmetry": 0.8}}}, "ground_state": {"method": "r²SCAN", "program": "dft", "energy_above_hull_meV_per_atom": 22, "magnetic_order": "none"}, "notes_on_the_results": {"notes": ["Among the atoms of Au, Vzz lies along 4 different directions.", "By Löwdin's projections in the DFT code, Au's d orbitals hold 9.53 electrons, and dxy + dx²−y² − (dxz + dyz)/2 − dz² is −0.04, with z along the axis of Vzz. These counts move charge from anions to cations, so they compare only between sites with like neighbours, and to about 0.03 electron. A positive imbalance makes Vzz more positive, but uneven p orbitals, which aren't counted, often outweigh it.", "The gradient at Au is less sure than the known error says. Those of linear gold(I) were 11 to 38% too small, and those of square-planar gold(III) up to 1.9 mm/s off, most of all where the measured one is near zero.", "At Sn, a coarser mesh of k-points may change the gradient by up to a quarter, or by 0.04 × 10²¹ V/m² where it is small."]}, "run_times": {"this_property": ["r²SCAN single point with electric field gradients (17 atoms, 8×8×8 k-mesh): 87 s on 4 vCPUs (Intel Xeon).", "r²SCAN single point with electric field gradients on a coarser k-mesh as a check (17 atoms, 6×6×6 k-mesh): 58 s on 4 vCPUs (Intel Xeon).", "r²SCAN single point (17 atoms, 6×6×6 k-mesh): 1.9 min on 4 vCPUs (Intel Xeon).", "Together these used 17 vCPU-minutes."]}}